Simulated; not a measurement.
{"formula": "MnFe2I8", "space_group": "C2/m", "property": "magnetic ordering temperature, exchange couplings and magnons", "method": {"name": "r²SCAN+U+rVV10 (U = 1.7 eV on Mn and 2.5 eV on Fe) fit to collinear orders' energies, with a classical Monte Carlo", "program": "The DFT code and UppASD 6.0.2", "known_error": "On oxides and fluorides with a U it was mostly too low, and came within a quarter of the measured ordering temperature for 7 of 9 in our first test but only 1 of 11 in a second, where it gave 0.1 to 2 times the measured one, and it was far too high for a ferromagnetic iodide."}, "notes": ["The couplings are from the energies of collinear orders, with the relaxed crystal held. 17 runs were made, in cells of up to 22 atoms. The k-meshes have 12 to 24 points.", "The Curie–Weiss temperature is much rougher than an ordering temperature, and can have the wrong sign where couplings compete.", "With the same couplings, quantum spins S would have mean-field and Curie–Weiss temperatures (S + 1)/S times as large as these classical ones.", "With a U the couplings and magnons may still be too strong. Classical spins order too low, which can hide that in the temperature.", "The values leave out spin–orbit coupling.", "The remaining notes are on the crystal's structure and ground state.", "In our tests on five chlorides and bromides, the gap in r²SCAN with a U was up to 1.5 eV too narrow.", "With spin–orbit coupling a gap in r²SCAN+U+rVV10 is usually too narrow, so it needn't be nearer the real one than the gap without.", "r²SCAN+U+rVV10 can choose the wrong magnetic order, or give one to a crystal that really has none."], "caution": "Some of these results are doubtful; see the notes after them.", "structure": {"cell": {"a": 14.426, "b": 8.526, "c": 6.811, "beta": 92.02}, "sites": [["Mn", "2a", 0, 0, 0], ["Fe", "4i", 0.1722, 0, 0.6245], ["I", "4i", 0.1711, 0, 0.2471], ["I", "4i", 0.339, 0, 0.7395], ["I", "8j", 0.0832, 0.2384, 0.7593]], "relaxed_in": "r²SCAN+U+rVV10 (U = 1.7 eV on Mn and 2.5 eV on Fe)", "starting_structure": "a calculated one from the Alexandria database"}, "values": {"neel_temperature_K": null}, "ground_state": {"method": "r²SCAN+U+rVV10", "program": "dft", "energy_above_hull_meV_per_atom": 77, "magnetic_order": "antiferromagnetic"}, "notes_on_the_results": {"notes": ["The fit is too poor for any of the figures below to be given as a value. Such a misfit comes from couplings of more than two spins, from orbitals that are filled differently in different orders, or from longer couplings than could be fitted.", "They are fitted to E = −Σ J e·e over pairs of unit vectors, so a positive J favours parallel spins. There are 7 couplings, out to 6.8 Å, which take in those of longer bonds. Of the couplings, 5 are too small to tell from none, and taken as none. The fit misses the energies by 8.3 meV per spin, where those energies span 66 meV per spin. The spins are Mn 5.0 and Fe 5.0 μB, by the orders' net moments.", "The chief couplings in meV, each with the first atom's number of such neighbours and how their spins lie: Mn–Fe −20.5 (2 at 3.63 Å, opposed), −21.7 (2 at 4.85 Å, opposed).", "All of one atom's couplings add up to: Mn +84.6, Fe +42.3 meV. In such a sum each counts as positive where it favours this order. In the model, parallel spins lie 56 meV per spin above this order, with the structure held.", "In the model this order is stable against every small turn, so no spiral, canting or other order lies lower.", "In a classical Monte Carlo (UppASD) it orders at 6.9 K, against 231 K in mean field. Its couplings of over a twentieth of the strongest join the spins only into chains. The Monte Carlo's figure then rests on what little holds the order together, and on the shape of the sample that was simulated, so it isn't given as a value. Whether and where the real crystal orders would also depend on quantum fluctuations and on the anisotropy, which is left out. The Curie–Weiss temperature is −218 K for these classical spins.", "Magnons, by UppASD's linear spin-wave theory without anisotropy: their band is 34 meV wide, and a softer mode lies below the long waves, so no speed is given for them.", "The remaining notes are on the crystal's structure and ground state.", "The crystal's relaxation moved far from the starting structure.", "The ground state's band edges weren't searched for again with spin–orbit coupling, so its gap with that may be too wide."]}, "run_times": {"this_property": ["r²SCAN+U+rVV10 single point, 14 runs (22 atoms, spin-polarised): from 17 s (12 k-points) to 44 s (18 k-points) on 16 vCPUs (Intel Xeon), summing to 5.5 min.", "r²SCAN+U+rVV10 single point, 3 runs (11 atoms, 24 k-points, spin-polarised): 28 to 41 s each on 4 vCPUs (Intel Xeon), summing to 1.7 min.", "UppASD, classical Heisenberg Monte Carlo temperature scan with the model's ground state and spin waves (6 spins and 8 couplings per cell, supercells of some thousands of spins): 28 s on 16 vCPUs (AMD EPYC).", "Together these used 1.7 vCPU-hours."]}}